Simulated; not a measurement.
{"formula": "VBr3", "space_group": "P-1", "property": "one free layer's structure and bands, and the energy to peel it off the crystal", "method": {"name": "r²SCAN+U+rVV10 (U = 1 eV on V), with HSE06 for the gap that is marked so", "program": "dft", "known_error": "Layers with moments or a Hubbard U are all but untested against measurement, and in our tests of r²SCAN+rVV10 on others its exfoliation energies lay within the wide scatter of measurements for three crystals and 35% under the one measurement for a fourth, the gaps of 11 monolayers were on average a fifth narrower than tunnelling spectra give on a substrate (which itself narrows them), and the ionisation energies of three dichalcogenides were within 0.15 eV of the usual values on a substrate, so that with the narrow gaps their affinities came out 0.4 to 0.6 eV too large, while wide-gap BN's ionisation energy was 1.5 eV too small. Those tests were all without HSE06."}, "notes": ["Here k is in the reciprocal vectors of the layer's cell.", "The layer's gap and levels depend on the Hubbard U, and on the program: in our tests on three such layers, two programs' gaps differed by 0.03 to 0.5 eV.", "The layer's values leave out spin–orbit coupling.", "The free layer keeps the order of spins that it has within the crystal, and no other was tried.", "The shortest contact between the crystal's layers is Br–Br.", "The layer was relaxed with about 14 Å of vacuum between its images, keeping its symmetry, and wasn't tested for distortions or unstable vibrations. Its cell is converged to about 0.3% by its stress, with any steps made between relaxations in fixed cells.", "The space group and the ground state are the bulk crystal's, as are the sizes of the errors in the later notes, though their warnings about the method hold for the layer too.", "The remaining notes are on the crystal's structure and ground state.", "In our tests on five chlorides and bromides, the gap in r²SCAN with a U was up to 1.5 eV too narrow.", "r²SCAN+U+rVV10 can choose the wrong magnetic order, or give one to a crystal that really has none.", "With a U, an order of the d orbitals can distort a crystal far more than it really does."], "caution": "Some of these results are doubtful; see the notes after them.", "structure": {"free_layer": {"layer_group_in_its_standard_setting": "c2/m11", "cell": {"a": 6.41, "b": 6.411, "gamma": 119.08}, "columns": ["element", "x", "y", "height_Å", "moment_within_its_sphere_μB"], "atoms": [["V", 0.3291, 0.671, 0.0, 1.86], ["V", 0.671, 0.329, 0.0, 1.86], ["Br", 0.352, 0.9948, -1.473, -0.04], ["Br", 0.9949, 0.352, -1.473, -0.04], ["Br", 0.6406, 0.6405, -1.462, -0.03], ["Br", 0.3595, 0.3595, 1.462, -0.03], ["Br", 0.0051, 0.648, 1.473, -0.04], ["Br", 0.648, 0.0052, 1.473, -0.04]], "relaxed_in": "r²SCAN+U+rVV10 (U = 1 eV on V)"}, "bulk_crystal": {"cell": {"a": 6.395, "b": 6.395, "c": 7.148, "alpha": 90.1, "beta": 116.46, "gamma": 118.97}, "sites": [["V", "2i", 0.1714, 0.3291, 0.0008], ["Br", "2i", 0.0097, 0.4313, 0.2367], ["Br", "2i", 0.3057, 0.08, 0.2385], ["Br", "2i", 0.3384, 0.2735, 0.7612]], "relaxed_in": "r²SCAN+U+rVV10 (U = 1 eV on V)", "starting_structure": "a calculated one from the Materials Cloud three-dimensional crystals database, as copied in the data set Massive Atomic Diversity"}}, "values": {"exfoliation_energy_meV_per_Å2": 13.1, "exfoliation_energy_meV_per_atom": 58, "layer_band_gap_eV": 1.18, "layer_gap_is_direct": true, "layer_valence_top_at": "k = (0.5, −0.5)", "layer_conduction_bottom_at": "k = (0.5, −0.5)", "layer_band_gap_hse06_eV": 2.43, "layer_ionisation_energy_eV": 6.74, "layer_electron_affinity_eV": 5.56, "layer_magnetic_order": "ferromagnetic", "layer_net_moment_μB_per_formula_unit": 2.0, "layer_thickness_between_outermost_nuclei_Å": 2.95, "layer_strain_when_freed_percent": {"least": 0.1, "greatest": 0.3}, "layer_spacing_in_the_crystal_Å": 6.15, "shortest_contact_between_layers_Å": 3.81}, "ground_state": {"method": "r²SCAN+U+rVV10", "program": "dft", "energy_above_hull_meV_per_atom": 0, "magnetic_order": "ferromagnetic", "kind_of_order_is_decided_in_this_method": false}, "notes_on_the_results": {"notes": ["Where the edges lie is less sure than the gap, since other valleys may come close.", "In HSE06, by the DFT code, at the same positions and without spin–orbit coupling, the layer's gap is 2.43 eV. The crystal's gap in HSE06 is 2.26 eV.", "Its electrons with a Hubbard U keep the orbitals that they fill in the crystal.", "The remaining notes are on the crystal's structure and ground state.", "The crystal's relaxation began in space group R-3 with 8 atoms in the primitive cell, and didn't keep that symmetry.", "Only estimates put some other structures of this formula higher, so one may still be lower. They rest partly on a stored DFT result in the DFT code's r²SCAN+U, shifted by a fit to the scale of the DFT code's r²SCAN+U+rVV10, and partly on structures that a learned potential relaxed, and DFT didn't.", "The magnetic order is undecided, since the lowest states are too close to rank with confidence.", "The gap depends on the order: in r²SCAN+U+rVV10 and on the same k-points, another state, with opposed spins and no net moment, has a gap that is 0.31 eV wider."]}, "run_times": {"this_property": ["r²SCAN+U+rVV10 single point, 9 runs (8 atoms, spin-polarised): from 14 s to 16 s (both of those: 150 k-points) on 16 vCPUs (AMD EPYC), summing to 2.2 min.", "r²SCAN+U+rVV10 single point (8 atoms, 16 k-points, spin-polarised, cell with vacuum): 36 s on 4 vCPUs (AMD EPYC).", "r²SCAN+U+rVV10 relaxation in a fixed cell, 5 runs (8 atoms, 25 k-points, spin-polarised, cell with vacuum, 5 steps): 20 to 30 s each on 16 vCPUs (AMD EPYC), summing to 2.1 min.", "r²SCAN+U+rVV10 single point with band energies, 3 runs (8 atoms, 16 k-points, spin-polarised, cell with vacuum): from 27 s (bands at 62 k-points) to 43 s (bands at 74 k-points) on 16 vCPUs (AMD EPYC), summing to 1.8 min.", "HSE06 single point with band energies (8 atoms, 16 k-points, bands at 2 k-points, spin-polarised, cell with vacuum): 33 s on 32 vCPUs (AMD EPYC).", "HSE06 single point with band energies (8 atoms, 48 k-points, bands at 4 k-points, spin-polarised): 47 s on 16 vCPUs (AMD EPYC).", "Together these used 2.2 vCPU-hours."]}}